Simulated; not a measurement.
{"material": "amorphous SiO₂/largely crystalline HfO₂ with an oxide layer of 75% U and 25% Te", "family": "dipole layers between amorphous silica and largely crystalline hafnia", "design": {"dopant": "Te", "codopant": "U", "share": 75}, "added_cations_1e14_per_cm2": {"Te": 1.81, "U": 5.44}, "method": "Learned potentials made this structure. NEP89 quenched the two films, and PET-MAD relaxed them, and then, with every mass set to 25 u, melted the middle of the stack at 5000 K, held it at 3200 K for 4.5 ps, cooled it to 1400 K in 9 ps and then to 100 K, and relaxed it. r²SCAN at 500 eV (PAW, Γ point, dipole correction) then relaxed it for up to 12 steps, towards 0.12 eV/Å. Atoms tagged 0 stayed where the potentials put them, and those tagged 2 moved as one body. The undoped stacks' and crystalline oxides' values were calculated beforehand in the DFT code, with the same PAW files. A threshold shift is the vacuum step of a blank, which is the same stack with a layer of HfO₂, less this stack's.", "check_against_measurements": "This method missed its check: for six elements, differences between mean shifts were 0.32 V off, where 0.25 was allowed and predicting no change gives 0.44. That supports a large change's direction, and not its size. The other quantities are unchecked. No measured shift was compared for Te. No measured shift was compared for U.", "limits": "There is no silicon channel, gate metal or fixed charge, and the layer was put at the interface by hand. The potentials have no explicit long-range electrostatics. PET-MAD's energies favour large dipoles more than r²SCAN's do, so it probably exaggerates differences between layers. The slab's free faces can set its gap. The melt's height is fixed by an assumed volume for each oxide, which the added thickness mostly repeats.", "note": "This is one small glass. Its step scatters from glass to glass by 0.6 to 1.2 V, depending on the layer, so only the mean of many is a prediction. A state's shares are as the DFT code divides it among the atoms, and another division would give other shares.", "zero_of_the_shifts": "The blank only adds HfO₂ to HfO₂, which should shift nothing, yet its vacuum step lies 0.26 ± 0.05 V from that of the stack with no layer, for an unknown cause. So the zero of these shifts is unsure by about that much, and those from the blank were mostly more negative than the measured ones.", "threshold_shift_of_all_cells_V": {"mean": -0.305, "standard_error": 0.071, "cells": 121, "mean_from_the_stack_with_no_layer": -0.029}, "r2SCAN": {"vacuum_step_hafnia_less_silica_eV": -1.934, "slab_gap_eV": 1.633, "highest_filled_state_shares": {"O": 0.82, "Si": 0.01, "Hf": 0.01, "U": 0.15, "Te": 0.01}, "lowest_empty_state_shares": {"O": 0.09, "Si": 0.0, "Hf": 0.0, "U": 0.91, "Te": 0.0}, "threshold_shift_V": -0.069, "largest_force_left_eV_per_angstrom": 0.12, "dopants": {"Te": {"effective_coordination_number": 3.3, "oxygen_bond_angstrom": 1.923, "share_of_its_oxygens_on_Si": 0.29, "share_of_its_oxygens_on_Hf": 0.43}, "U": {"effective_coordination_number": 4.27, "oxygen_bond_angstrom": 2.001, "share_of_its_oxygens_on_Si": 0.31, "share_of_its_oxygens_on_Hf": 0.41}}, "Si_O_Si_bridges": 42, "oxygens_on_one_Si": 12, "O_O_bonds": 0}, "structure_from_the_learned_potentials": {"cell_angstrom": [10.5, 10.5, 31.0], "elements": "O O Si O Si Si Si O O O O Si O O O O O O O Si O Si O Si O Si Si O O Si O Si O O O O O Si O O Si O Si Si O O Si O O O O Si Si O O O Si O Si O O O O O O O O Si O Si Si O Hf O O Hf O Hf O O Hf O Hf O O O O O Hf Hf O O Hf O O O O Hf O O Hf O O O O O O O Hf Hf O O O O Hf O Hf O Hf Hf O O Hf Hf Hf O O Hf O O Hf O Hf O O O O Hf O Hf O O O O U O O O U O O O O O O O O U U Te U O O O U O Te O O O O O O O", "tags": "011100011011011010010101011011011011110001000101111110110001100010011101221111111222212112211211212112111122122121222221122211212222211122112121111111111111111111111111111111", "positions_angstrom": [[1.367, 3.552, 9.217], [1.18, 3.944, 11.697], [6.737, 5.098, 9.747], [3.971, 5.693, 15.827], [2.68, 0.043, 7.422], [1.785, 3.06, 7.72], [7.221, 2.867, 6.105], [5.699, 0.858, 14.079], [9.168, 9.99, 11.078], [1.906, 1.447, 7.653], [6.708, 9.908, 11.89], [5.509, 10.175, 12.968], [5.672, 4.278, 8.808], [1.393, 6.997, 17.151], [9.828, 0.385, 17.623], [3.459, 10.0, 8.768], [4.25, 0.226, 12.073], [0.466, 3.497, 6.795], [2.461, 7.602, 8.747], [4.897, 2.207, 14.545], [6.526, 1.433, 5.704], [4.416, 6.524, 11.369], [8.234, 2.994, 7.458], [7.679, 10.385, 10.644], [9.153, 5.465, 6.728], [0.611, 7.571, 12.362], [7.598, 3.028, 14.452], [6.089, 9.77, 6.938], [7.645, 1.488, 10.518], [7.13, 2.689, 11.458], [8.081, 5.749, 9.046], [0.261, 10.117, 10.866], [0.678, 1.242, 10.773], [5.876, 3.805, 6.318], [2.865, 8.242, 15.258], [0.544, 6.568, 11.001], [7.447, 4.085, 10.768], [1.476, 2.702, 10.645], [10.291, 7.312, 8.041], [7.688, 7.738, 7.516], [4.943, 3.433, 7.629], [8.046, 1.754, 15.339], [8.811, 6.591, 7.848], [9.366, 3.856, 6.575], [3.839, 0.305, 6.274], [3.945, 8.031, 10.859], [5.399, 0.698, 6.67], [3.025, 2.253, 10.818], [9.836, 7.572, 13.322], [9.406, 6.525, 16.025], [5.794, 6.116, 10.602], [1.679, 5.526, 11.628], [9.604, 4.924, 15.803], [5.242, 8.067, 8.728], [4.608, 6.469, 12.972], [1.992, 1.438, 17.349], [3.756, 8.474, 9.299], [8.5, 3.417, 5.186], [6.584, 8.789, 8.105], [5.523, 2.508, 11.55], [3.18, 5.508, 10.983], [1.533, 9.385, 7.125], [3.312, 3.668, 7.418], [7.314, 9.8, 9.154], [7.868, 2.68, 12.889], [0.505, 9.265, 9.518], [5.182, 1.82, 7.861], [1.726, 8.42, 16.382], [0.457, 4.561, 14.947], [4.104, 1.853, 11.919], [1.046, 8.33, 8.304], [0.968, 9.144, 11.994], [8.476, 9.68, 24.28], [4.978, 0.615, 25.807], [9.355, 6.989, 20.64], [0.891, 0.062, 18.743], [3.258, 9.034, 20.418], [6.473, 7.164, 18.201], [6.816, 4.006, 20.427], [10.458, 0.362, 20.617], [10.179, 2.046, 21.757], [10.223, 5.548, 23.998], [1.471, 4.428, 24.284], [3.226, 0.292, 23.995], [3.224, 5.539, 23.989], [0.6, 1.523, 14.029], [10.226, 0.297, 23.987], [2.436, 4.191, 17.297], [4.122, 9.319, 18.594], [6.725, 7.015, 25.38], [1.473, 0.614, 25.808], [1.64, 9.467, 22.209], [3.158, 3.288, 21.689], [1.471, 3.056, 25.758], [8.384, 8.113, 18.202], [4.56, 7.821, 17.39], [4.97, 3.057, 25.762], [5.379, 5.377, 20.585], [3.223, 3.013, 23.802], [7.976, 5.678, 18.507], [6.683, 2.449, 21.638], [8.472, 5.867, 25.814], [9.098, 10.112, 13.881], [1.414, 4.298, 22.138], [2.913, 0.725, 19.526], [1.865, 1.721, 21.849], [10.224, 8.27, 23.801], [6.724, 8.269, 23.797], [6.464, 8.387, 21.495], [10.225, 7.018, 25.386], [4.974, 5.866, 25.803], [4.775, 6.929, 21.847], [10.226, 3.021, 23.8], [8.336, 9.17, 21.982], [3.225, 7.012, 25.377], [3.224, 8.265, 23.793], [10.226, 1.764, 25.382], [6.726, 0.296, 23.99], [6.725, 1.762, 25.385], [3.266, 0.256, 21.493], [8.373, 1.584, 22.253], [8.476, 0.614, 25.808], [1.474, 9.679, 24.279], [3.225, 1.762, 25.386], [10.3, 5.34, 21.344], [4.962, 4.172, 22.226], [8.474, 8.309, 25.754], [2.902, 7.666, 21.795], [4.974, 8.307, 25.751], [8.476, 3.056, 25.756], [4.974, 4.424, 24.283], [6.725, 5.544, 23.992], [8.475, 4.431, 24.286], [6.797, 6.77, 20.408], [0.324, 8.662, 19.386], [8.787, 4.447, 22.229], [1.477, 8.308, 25.752], [4.976, 9.678, 24.279], [4.953, 9.655, 22.197], [10.247, 8.731, 21.355], [1.477, 5.866, 25.809], [3.002, 6.84, 19.682], [6.72, 3.017, 23.805], [0.566, 5.597, 19.303], [8.282, 3.284, 18.715], [5.167, 5.616, 18.584], [2.241, 9.335, 17.657], [7.358, 6.78, 13.476], [8.159, 7.909, 14.6], [4.813, 0.368, 17.621], [6.011, 3.365, 14.604], [9.9, 3.307, 20.168], [8.246, 9.158, 15.978], [4.68, 1.753, 21.46], [4.06, 2.179, 15.898], [8.368, 4.349, 14.944], [9.682, 4.406, 17.356], [9.751, 6.826, 18.426], [4.657, 7.178, 14.971], [1.339, 2.824, 15.183], [2.88, 5.652, 18.264], [0.477, 9.204, 15.752], [10.403, 2.313, 16.289], [1.772, 6.522, 12.978], [9.659, 0.414, 15.488], [5.903, 8.856, 19.508], [3.758, 1.925, 17.809], [3.487, 4.295, 20.024], [1.056, 6.964, 21.82], [7.53, 1.773, 19.806], [3.747, 2.462, 13.397], [5.41, 8.858, 13.939], [6.939, 3.227, 17.52], [6.572, 7.096, 16.08]]}, "structure_after_r2SCAN": {"cell_angstrom": [10.5, 10.5, 31.0], "elements": "O O Si O Si Si Si O O O O Si O O O O O O O Si O Si O Si O Si Si O O Si O Si O O O O O Si O O Si O Si Si O O Si O O O O Si Si O O O Si O Si O O O O O O O O Si O Si Si O Hf O O Hf O Hf O O Hf O Hf O O O O O Hf Hf O O Hf O O O O Hf O O Hf O O O O O O O Hf Hf O O O O Hf O Hf O Hf Hf O O Hf Hf Hf O O Hf O O Hf O Hf O O O O Hf O Hf O O O O U O O O U O O O O O O O O U U Te U O O O U O Te O O O O O O O", "tags": "011100011011011010010101011011011011110001000101111110110001100010011101221111111222212112211211212112111122122121222221122211212222211122112121111111111111111111111111111111", "positions_angstrom": [[1.367, 3.552, 9.217], [1.245, 3.913, 11.697], [6.743, 5.099, 9.732], [3.743, 5.838, 15.879], [2.68, 0.043, 7.422], [1.785, 3.06, 7.72], [7.221, 2.867, 6.105], [5.567, 0.838, 14.019], [9.204, 9.964, 11.08], [1.906, 1.447, 7.653], [6.764, 9.977, 11.867], [5.5, 10.179, 12.874], [5.672, 4.278, 8.808], [1.34, 7.024, 16.936], [9.648, 0.605, 17.565], [3.459, 10.0, 8.768], [4.253, 0.172, 11.938], [0.466, 3.497, 6.795], [2.461, 7.602, 8.747], [4.761, 2.212, 14.39], [6.526, 1.433, 5.704], [4.432, 6.506, 11.331], [8.234, 2.994, 7.458], [7.739, 10.405, 10.606], [9.153, 5.465, 6.728], [0.707, 7.574, 12.29], [7.462, 3.039, 14.363], [6.089, 9.77, 6.938], [7.756, 1.505, 10.443], [7.147, 2.666, 11.373], [8.081, 5.749, 9.046], [0.297, 10.119, 10.862], [0.691, 1.242, 10.79], [5.876, 3.805, 6.318], [2.768, 8.33, 15.052], [0.606, 6.548, 10.955], [7.45, 4.096, 10.76], [1.498, 2.686, 10.615], [10.291, 7.312, 8.041], [7.688, 7.738, 7.516], [4.943, 3.433, 7.629], [7.86, 1.745, 15.255], [8.811, 6.591, 7.848], [9.366, 3.856, 6.575], [3.839, 0.305, 6.274], [3.943, 8.017, 10.861], [5.399, 0.698, 6.67], [3.047, 2.203, 10.642], [9.934, 7.654, 13.245], [9.274, 6.654, 15.668], [5.809, 6.128, 10.572], [1.723, 5.496, 11.598], [9.508, 5.05, 15.494], [5.242, 8.067, 8.728], [4.629, 6.428, 12.94], [1.861, 1.444, 17.111], [3.756, 8.474, 9.299], [8.5, 3.417, 5.186], [6.584, 8.789, 8.105], [5.548, 2.423, 11.404], [3.216, 5.473, 10.942], [1.533, 9.385, 7.125], [3.312, 3.668, 7.418], [7.314, 9.8, 9.154], [7.818, 2.64, 12.836], [0.505, 9.265, 9.518], [5.182, 1.82, 7.861], [1.696, 8.474, 16.252], [0.271, 4.577, 14.571], [4.112, 1.799, 11.75], [1.046, 8.33, 8.304], [1.074, 9.149, 11.946], [8.58, 9.65, 23.981], [5.082, 0.586, 25.508], [9.42, 6.983, 20.4], [0.848, 0.065, 18.484], [3.388, 9.095, 20.136], [6.514, 7.266, 17.903], [6.966, 4.004, 20.069], [10.551, 0.351, 20.375], [10.236, 2.095, 21.495], [10.328, 5.518, 23.7], [1.576, 4.399, 23.985], [3.33, 0.262, 23.697], [3.329, 5.509, 23.69], [0.5, 1.464, 14.117], [10.33, 0.267, 23.689], [2.213, 4.137, 17.208], [4.225, 9.464, 18.332], [6.83, 6.985, 25.082], [1.578, 0.584, 25.51], [1.746, 9.463, 21.918], [3.268, 3.301, 21.41], [1.576, 3.026, 25.459], [8.411, 8.173, 17.905], [4.782, 8.116, 16.999], [5.075, 3.028, 25.463], [5.525, 5.377, 20.248], [3.328, 2.984, 23.503], [8.008, 5.738, 18.209], [6.773, 2.468, 21.307], [8.577, 5.838, 25.516], [9.075, 10.194, 13.78], [1.52, 4.3, 21.846], [2.876, 0.76, 19.253], [1.948, 1.754, 21.571], [10.329, 8.241, 23.502], [6.829, 8.239, 23.498], [6.551, 8.393, 21.206], [10.33, 6.988, 25.087], [5.079, 5.836, 25.504], [4.866, 6.91, 21.515], [10.33, 2.991, 23.502], [8.432, 9.164, 21.702], [3.33, 6.983, 25.078], [3.329, 8.235, 23.494], [10.331, 1.734, 25.083], [6.831, 0.266, 23.691], [6.83, 1.732, 25.087], [3.329, 0.281, 21.233], [8.446, 1.564, 21.923], [8.581, 0.584, 25.509], [1.579, 9.649, 23.98], [3.33, 1.732, 25.087], [10.437, 5.388, 21.062], [5.101, 4.155, 21.909], [8.579, 8.28, 25.455], [3.022, 7.69, 21.476], [5.079, 8.277, 25.452], [8.581, 3.026, 25.457], [5.079, 4.394, 23.984], [6.83, 5.514, 23.693], [8.58, 4.401, 23.987], [6.891, 6.81, 20.087], [0.311, 8.666, 19.077], [8.96, 4.312, 21.895], [1.582, 8.278, 25.453], [5.081, 9.648, 23.981], [5.038, 9.643, 21.912], [10.329, 8.731, 21.069], [1.582, 5.837, 25.511], [3.004, 6.927, 19.361], [6.824, 2.987, 23.506], [0.648, 5.563, 19.1], [8.442, 3.147, 18.361], [5.164, 5.793, 18.308], [2.345, 9.331, 17.487], [7.485, 6.861, 12.982], [8.082, 7.997, 14.207], [4.845, 0.598, 17.461], [5.875, 3.37, 14.457], [9.962, 3.181, 19.757], [8.014, 9.169, 15.689], [4.755, 1.759, 21.132], [3.876, 2.237, 15.712], [8.191, 4.382, 14.853], [9.809, 4.712, 17.078], [9.735, 6.806, 18.099], [4.571, 7.235, 14.883], [1.144, 2.912, 15.139], [2.786, 5.625, 18.068], [0.37, 9.316, 15.914], [10.125, 2.545, 16.198], [1.83, 6.508, 12.936], [9.485, 0.445, 15.453], [5.981, 8.909, 19.231], [3.61, 2.015, 17.614], [3.565, 4.357, 19.757], [1.175, 6.986, 21.536], [7.545, 1.737, 19.476], [3.679, 2.442, 13.189], [5.518, 8.824, 13.795], [7.034, 3.276, 17.283], [6.462, 6.903, 15.664]]}, "run_times": ["melt and quench of 2 cells with the learned potential PET-MAD, 64 runs (174 atoms): 2,227 to 6,177 s each on 4 vCPUs (AMD EPYC, Intel Xeon).", "r²SCAN relaxation, 127 runs (174 atoms): 573 to 6,241 s each on 16 vCPUs (AMD EPYC, Intel Xeon).", "HSE06 single point, 4 runs (174 atoms): 844 to 1,177 s each on 16 vCPUs (AMD EPYC)."]}